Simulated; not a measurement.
{"formula": "Y2ScZr", "space_group": "P4mm", "property": "altermagnetism and spin splitting", "method": {"name": "r²SCAN", "program": "dft", "known_error": "Its classing of a given order agreed with a second analysis for all 137 antiferromagnets in our tests, so it is as sure as the calculated order and structure."}, "notes": ["In the calculated order, spins are opposed in all of the Zr–Zr pairs at 3.40 Å and in none at 4.80 Å. The real crystal's pattern can be another."], "caution": "The crystal's structure or ground state is in some doubt; see the notes after the results.", "structure": {"cell": {"a": 3.397, "c": 9.819}, "sites": [["Y", "1a", 0, 0, 0], ["Y", "1b", 0.5, 0.5, 0.2841], ["Sc", "1a", 0, 0, 0.5442], ["Zr", "1b", 0.5, 0.5, 0.7571]], "relaxed_in": "r²SCAN", "starting_structure": "a calculated one from the Alexandria database"}, "values": {"is_altermagnet": false, "largest_spin_moment_within_a_sphere_μB": 0.45}, "ground_state": {"method": "r²SCAN", "program": "dft", "energy_above_hull_meV_per_atom": 124, "magnetic_order": "antiferromagnetic"}, "notes_on_the_results": {"notes": ["It isn't an altermagnet, since a translation takes one spin's atoms to the other's, which makes the two spins' bands the same at every k-point. None of the orders that were searched is one.", "The remaining notes are on the crystal's structure and ground state.", "DFT often gives a metal weak moments that the real one lacks, so this one's may not be real.", "In its magnetic order, a distortion strains the crystal by up to 0.2%, which is averaged out in the structure that is given."]}}